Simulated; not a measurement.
{"formula": "YSc6Hf2", "space_group": "P-6m2", "property": "a calculation that gave no result", "of": {"calculation": "magnetocrystalline anisotropy", "settings": {"functional": "r2SCAN", "self-consistent": false}}, "method": {"name": "magnetocrystalline anisotropy, for the crystal as relaxed in r²SCAN", "program": "dft"}, "notes": ["The remaining notes are on the crystal's structure and ground state.", "r²SCAN can give a metal moments that are too large, or that the real one lacks, and can choose the wrong order."], "caution": "The crystal's structure or ground state is in some doubt; see the notes after the results.", "structure": {"cell": {"a": 3.3, "c": 24.05}, "sites": [["Y", "1a", 0, 0, 0], ["Sc", "2g", 0, 0, 0.2298], ["Sc", "2g", 0, 0, 0.436], ["Sc", "2h", "1/3", "2/3", 0.119], ["Hf", "2h", "1/3", "2/3", 0.3336]], "relaxed_in": "r²SCAN", "starting_structure": "a calculated one from the Alexandria database"}, "ground_state": {"method": "r²SCAN", "program": "dft", "energy_above_hull_meV_per_atom": 66, "magnetic_order": "ferrimagnetic", "kind_of_order_is_decided_in_this_method": false}, "notes_on_the_results": {"notes": ["The anisotropy is not settled, since the spins' response to spin–orbit coupling could not be solved.", "The remaining notes are on the crystal's structure and ground state.", "The magnetic order is undecided, since the lowest states are too close to rank with confidence."]}, "run_times": {"this_calculation": ["r²SCAN single point with force-theorem magnetic anisotropy, stopped by an error (9 atoms, 225 k-points, spin-polarised): 1.9 min on 16 vCPUs (Intel Xeon)."]}}